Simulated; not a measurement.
{"formula": "LiPu4O12", "space_group": "C2/m", "property": "magnetic ground state among collinear orders", "method": {"name": "r²SCAN", "program": "dft", "known_error": "On compounds of Ce, Yb and the actinides in our tests, it told rightly whether a magnet has a net moment or is an antiferromagnet in 29 of 41, and gave moments to 30 of 43 that have no magnetic order."}, "notes": ["The moments are spins alone, and a site's is that within a sphere whose radius is about 0.4 of its atom's shortest bond.", "A label such as Pu2 counts that element's sites, in the structure's order.", "The values with spin–orbit coupling rest on a further run, with no atom moved and the spins started along c. All the others leave it out. A small change in an actinide's spin doesn't show that the coupling matters little.", "The polarisation is averaged over about 0.1 eV.", "A partly filled 5f shell has several states in r²SCAN, and a calculation can end in one that is up to 0.1 eV per atom above the lowest, with another gap and another ranking of the magnetic orders. An order of the 5f electrons can distort a crystal far more here than it really does: in our tests it strained a cubic one by 3.5%.", "The moments on plutonium are the spins alone, without the orbital moment, which opposes the spin and is usually as large or larger. The real moments on plutonium, and their order, may be quite different, or they may vanish.", "r²SCAN can give a metal moments that are too large, or that the real one lacks, and can choose the wrong order."], "caution": "Some of these results are doubtful; see the notes after them.", "values": {"magnetic_order": "ferromagnetic", "kind_of_order_is_decided_in_this_method": true, "net_moment_μB_per_formula_unit": 9.0, "magnetisation_T": 0.4, "site_moments_μB": {"Pu2": 1.82, "Pu1": 2.24, "O2": -0.12, "O1": -0.13, "O3": -0.11, "O4": -0.13}, "spin_polarisation_at_fermi_level_percent": 100, "whole_band_gap_of_the_insulating_spin_eV": 2.19, "with_spin_orbit": {"sizes_of_spin_moments_μB": {"Pu": {"from": 1.65, "to": 2.1}}, "net_spin_moment_μB_per_formula_unit": 8.49}, "without_it_on_the_same_k_points": {"sizes_of_spin_moments_μB": {"Pu": {"from": 1.82, "to": 2.24}}, "net_spin_moment_μB_per_formula_unit": 9.0}, "list_of_orders_from_another_structure_or_filling": [{"order": "parallel spins (2.5 μB on Pu)", "energy_meV_per_magnetic_atom": 0}, {"order": "spins opposed in all of the Pu–Pu pairs at 3.97 Å, none at 4.04 Å and none at 4.06 Å", "energy_meV_per_magnetic_atom": 52}, {"order": "spins opposed in none of the Pu–Pu pairs at 3.97 Å, none at 4.04 Å and all at 4.06 Å (2.4 μB on Pu)", "energy_meV_per_magnetic_atom": 58}, {"order": "spins opposed in none of the Pu–Pu pairs at 3.97 Å, all at 4.04 Å and none at 4.06 Å", "energy_meV_per_magnetic_atom": 67}, {"order": "spins opposed in none of the Pu–Pu pairs at 3.97 Å, all at 4.04 Å and all at 4.06 Å", "energy_meV_per_magnetic_atom": 80}]}, "structure": {"cell": {"a": 11.174, "b": 7.949, "c": 8.083, "beta": 133.53}, "sites": [["Li", "2a", 0, 0, 0], ["Pu", "4e", 0.25, 0.25, 0], ["Pu", "4f", 0.25, 0.25, 0.5], ["O", "4i", 0.1799, 0, 0.996], ["O", "4i", 0.1824, 0, 0.3782], ["O", "8j", 0.0341, 0.3037, 0.3314], ["O", "8j", 0.2127, 0.3073, 0.1851]], "relaxed_in": "r²SCAN", "starting_structure": "a calculated one from the Alexandria database"}, "ground_state": {"method": "r²SCAN", "program": "dft", "energy_above_hull_meV_per_atom": 102}, "notes_on_the_results": {"notes": ["By their coarse meshes of k-points, the list's energies can be several meV off.", "The runs in the list of orders had another structure, spin state or filling of the orbitals than the ground state, so their energies don't measure the coupling of its spins.", "The crystal's relaxation began in space group Immm with 17 atoms in the primitive cell, and didn't keep that symmetry.", "The pairs that O bridges at over 140° are Pu–O–Pu at 3.97 Å (140°) and 4.05 Å (148 to 149°).", "This is the lowest state found from 18 collinear starts. The list's distances and energies, per Pu, are from rougher runs with fewer k-points, on one structure from earlier in the search, far from the final one. With the two compared states relaxed and with the full k-points, the best other state (spins opposed in none of the pairs at 3.97 Å, all at 4.04 Å and all at 4.06 Å) lies 13.4 meV per Pu higher. The list leaves out further states, from +83 up.", "Parallel spins gain 347 meV per Pu by a distortion that changes the crystal's symmetry, to which an opposed order led, and the comparison allows for that. Much of that gain may come from another filling of the f orbitals, and not from the atoms' moves.", "It is a half-metal, with its gap in the minority spin. r²SCAN puts the filled 5f levels of plutonium too high and the empty ones too low, which can close a gap, and then makes its magnetic order and spin polarisation unreliable. Such salts are usually insulators, so the real crystal may well have a gap.", "Spin–orbit coupling takes the ground state's density of states at the Fermi level from 0.09 to 0.16 per eV per atom."]}}